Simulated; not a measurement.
{"formula": "HfTi5Pd6", "space_group": "Cmmm", "property": "orbital make-up of the electronic states", "method": {"name": "r²SCAN, with Löwdin's projections of the states", "program": "our DFT code", "known_error": "In our tests on 61 crystals, our DFT code and VASP agreed within 0.05 eV on a centre and 1 point on a share nine times in ten, but another choice of orbitals often changes a share by 10 to 60% of itself, and typically moves a centre by 0.1 eV, or by 0.3 for an early metal's d and 0.7 for a metal's p."}, "notes": ["Our DFT code projects the states on free atoms' orbitals, made orthogonal by Löwdin's method, and our own script averages over energy, so counts and shares are approximate.", "A shell's centre is the mean energy of the middle 80% of its filled states, over all its element's atoms, and its marks are the means around their 10% and 90% points. Its count includes its share of the bonds, so a formally empty shell has one too.", "Energies are from the Fermi level, and states are counted down to −12 eV, or −17 for Hf 5d and Ti 3d. A shell may have gaps between its marks, so its centre is a mean and needn't be a level. Weight in a distant band can pull a mark far out, and the centre too.", "Densities of states are of both spins, and are converged to about 5%, except beside narrow peaks and in dips. Those at the Fermi level are averaged over about 0.1 eV, so beside a steep edge they take in its tail.", "The rest of the states lies in shells that aren't named, such as most elements' outer s, or in no orbital, as between the atoms. Most metals' empty p shells aren't projected on, so their neighbours' counts and shares take in part of that weight.", "These states are calculated without spin–orbit coupling, which would split Hf 5d.", "The remaining notes are on the crystal's structure and ground state.", "r²SCAN can give a metal moments that are too large, or that the real one lacks, and can choose the wrong order."], "caution": "The crystal's structure or ground state is in some doubt; see the notes after the results.", "values": {"filled_shells": {"Hf 5d": {"electrons_per_atom": 3.0, "centre_eV": -2.63, "lower_mark_eV": -5.1, "upper_mark_eV": -0.4}, "Ti 3d": {"electrons_per_atom": 2.8, "centre_eV": -1.75, "lower_mark_eV": -4.7, "upper_mark_eV": -0.2}, "Pd 4d": {"electrons_per_atom": 9.2, "centre_eV": -3.85, "lower_mark_eV": -5.0, "upper_mark_eV": -2.3}}, "states_at_the_fermi_level_per_eV_per_atom": 0.81, "mean_states_per_eV_per_atom_in_ranges_from_the_fermi_level": {"−1.5 to 0 eV": 0.79, "−0.3 to 0 eV": 0.86, "0 to 0.3 eV": 0.8, "0 to 1.5 eV": 1.03}, "shares_at_the_fermi_level_percent": {"Ti 3d": 63, "Pd 4d": 16, "Hf 5d": 8, "the rest": 13}, "states_at_the_fermi_level_per_eV_per_atom_of_its_element": {"Hf 5d": 0.8, "Ti 3d": 1.22, "Pd 4d": 0.27}}, "structure": {"cell": {"a": 4.055, "b": 12.133, "c": 7.734}, "sites": [["Hf", "2a", 0, 0, 0], ["Ti", "2d", 0, 0, 0.5], ["Ti", "4i", 0, 0.3239, 0], ["Ti", "4j", 0, 0.3344, 0.5], ["Pd", "4l", 0, 0.5, 0.2509], ["Pd", "8n", 0, 0.1671, 0.2554]], "relaxed_in": "r²SCAN", "starting_structure": "a calculated one from the Alexandria database"}, "ground_state": {"method": "r²SCAN", "program": "our DFT code", "energy_above_hull_meV_per_atom": 62, "magnetic_order": "ferrimagnetic", "kind_of_order_is_decided_in_this_method": false}, "notes_on_the_results": {"notes": ["Within 1.5 eV of the Fermi level the density of states, per eV and atom and averaged over about 0.1 eV, is highest (1.22) at +1.15 eV. Within 1.5 eV of the Fermi level it is lowest (0.56) at the lower end of that range.", "The remaining notes are on the crystal's structure and ground state.", "The magnetic order is undecided, since the lowest states are too close to rank with confidence."]}, "run_times": {"this_property": ["Our DFT code, r²SCAN single point with density of states (12 atoms, 405 k-points, 2,601-point k-mesh for the density of states, spin-polarised): 82 s on 16 vCPUs (AMD EPYC)."]}}